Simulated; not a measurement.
{"formula": "SrTe2O6", "space_group": "P312", "property": "piezoelectric response", "method": {"name": "r²SCAN, from the Berry phases and stresses of strained cells, the Born charges and the vibrations at Γ, at 0 K", "program": "dft", "known_error": "In our tests of r²SCAN on three crystals like wurtzite, d₃₃ was 2 to 20% from the measured one, and a soft crystal's coefficients, or those whose electrons' and atoms' parts largely cancel, can be much further off."}, "notes": ["The values leave out spin–orbit coupling.", "The remaining notes are on the crystal's structure and ground state.", "The gap in r²SCAN is typically 20 to 30% too narrow, by our tests."], "caution": "The crystal's structure or ground state is in some doubt; see the notes after the results.", "values": {"largest_longitudinal_e_C_per_m2": null, "largest_longitudinal_d_pC_per_N": null, "largest_shear_d_pC_per_N": null, "size_of_hydrostatic_d_pC_per_N": null, "largest_longitudinal_g_mV_m_per_N": null, "largest_thickness_coupling_k2_percent": null, "largest_shear_thickness_coupling_k2_percent": null, "largest_clamped_film_e31f_C_per_m2": null, "largest_harvesting_figure_GPa": null, "e_C_per_m2": null, "d_pC_per_N": null}, "structure": {"cell": {"a": 5.53, "c": 5.237}, "sites": [["Sr", "1a", 0, 0, 0], ["Te", "1d", "1/3", "2/3", 0.5], ["Te", "1f", "2/3", "1/3", 0.5], ["O", "6l", 0.0334, 0.3884, 0.7085]], "relaxed_in": "r²SCAN", "starting_structure": "a calculated one from the Open Quantum Materials Database"}, "ground_state": {"method": "r²SCAN", "program": "dft", "energy_above_hull_meV_per_atom": 119, "magnetic_order": "none"}, "notes_on_the_results": {"notes": ["No reliable coefficients were found. A vibration at Γ is imaginary, at 165i cm⁻¹, so in r²SCAN the crystal would distort, unless zero-point motion or heat holds it. The response to a strain is given only at a minimum. That vibration's kinetic energy is 98% O. Moving the atoms along the vibration at 165i cm⁻¹ would lower the space group to P3.", "The remaining notes are on the crystal's structure and ground state.", "Another structure of this formula, one built by analogy with a form of BaTe₂O₆, in space group Cmcm, lies 58 meV per atom below the crystal."]}, "run_times": {"this_property": ["r²SCAN DFPT Γ-point phonons, permittivity and Born charges with their ground state (9 atoms, 80 k-points, further k-points of its own for the field's response): 29 s on 16 vCPUs (Intel Xeon)."]}}